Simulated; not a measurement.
{"property": "hyperfine couplings of a paramagnetic defect, as ESR and ENDOR would see them", "host": "monoclinic HfO₂", "formula": "HfO2", "defect": "S on a site of O next to an interstitial F", "symbol": "S_O–F_i", "charge": 0, "spin_S": "1/2", "lies_on": "site 2 of O's 2 kinds (3 Hf at a mean 2.08 Å in the crystal)", "method": "Every coupling is calculated by DFT, and not measured, in the plane-wave PAW program VASP 6.6.1 (a patched build), with the tensors as in Szász, Hornos, Marsman and Gali (Phys. Rev. B 88, 075202). Each is under its method's name: the screened hybrid HSE06; DD-PBE0, an unscreened hybrid with a share of 1/ε∞ = 0.22 of exact exchange (with ε∞ from r²SCAN in our DFT code); the meta-GGA r²SCAN; or the GGA PBEsol. With less exact exchange a trapped carrier tends to spread further. The cell has 144 sites, on r²SCAN's lattice from our DFT code, with the Γ point alone, a cutoff of 400 eV and the PAW files F, Hf_sv, O and S_GW. The starting structure and the spin came from an earlier search over sites, shapes and spins, in r²SCAN and HSE06 in our DFT code. HSE06 relaxed it at that spin, aiming at forces under 0.05 eV/Å. Each method was then made self-consistent at that one structure and spin, from HSE06's orbitals. The contact term includes VASP's perturbative term for the core's polarisation at F and O, which VASP finds with a GGA's potential in every method. It leaves out the frozen core's polarisation at Hf and S. No quadrupole coupling is given for Hf, as the field gradient there depends too much on the PAW file or on spin–orbit coupling. The calculation is scalar-relativistic, with no spin–orbit coupling, and so has no g shift and no orbital term. It has no vibrations either. Nuclear spins, moments and abundances are from EasySpin's table, after Stone (IAEA INDC(NDS)-0658 and 0650).", "lab_check": "For nuclei other than transition-metal guests' own, the method passed its check against 73 measured couplings of 45 centres: HSE06's median error in a coupling's size was 7%, with 65 within 30%. DD-PBE0's was 7%, r²SCAN's 10% and PBEsol's 19%. HSE06's median error in 16 measured quadrupole couplings' sizes was 8%, and 58 of 71 centres had the point group of their source's model. Signs weren't checked, and many of the measured values were read from abstracts or from others' tables. Another 8 measured centres have no finished calculation.", "known_error": "In tests in HSE06 on a few centres, the largest coupling of the atom with the most spin changed by up to 7% in a cell twice as large (5 centres, in SiC, AlN, Si₃N₄ and HfO₂), by up to 3% with a higher cutoff and finer grids (9 centres), and by under 1% when relaxed further (10). In the first two of those tests, weaker couplings changed by up to 11% and 6%. All of those were at the Γ point. For five more centres in smaller cells of InGaZnO₄, In₂O₃ and ZnO, three of them at a mean-value point, the higher cutoff and finer grids changed none by over 4%. In narrower gaps the spin reaches further, and the errors are larger: for Se⁺ in Si, in PBEsol, 512 sites on a mesh changed the nearest Si's coupling by about 20%, and a weaker one by over a factor of two. Each PAW file was tested on a few small radicals or free ions, against all-electron X2C in PySCF in the same functional, with the coupling's operator by our own code. Each isotope below has VASP's error in a for the worst test with s-like spin, and for the worst with pure p or d spin, whose a comes from polarisation alone, where there was such a test. Those errors are percentages of the all-electron HSE06 value, and a positive one lies on the side away from zero. With p or d spin, much of r²SCAN's and PBEsol's difference from HSE06 in a is this error in the core's treatment, so b and the atoms' spins compare the functionals more fairly. The field gradients weren't tested in that way. Quadrupole couplings of B, Zn, Ga, Ge and In may be somewhat off. Searching 61 defects again, with three times the random moves, found a lower state at 7 of their 183 stable charges (4%).", "definitions": "Couplings are for H = S·A·I, with the state's whole spin S, and include the sign of the isotope's magnetic moment. The isotropic part a is the contact term. The axial part b is half of the dipolar principal value of largest size, so an axial tensor has a + 2b along its axis and a − b across it. At g = 2, 28.0 MHz splits a line by 1 mT. Vzz is the electric field gradient's principal value of largest size, and η is |Vxx − Vyy|/|Vzz|. In the methods other than HSE06, b and Vzz are from the principal values whose axes lie nearest to HSE06's. An atom's spin is the net spin, in electrons, of all the space that is nearer to it than to any other atom, so a vacancy's is shared among its neighbours. The parts by angular momentum are those within its PAW sphere, which misses much of a diffuse orbital and can take in some of a neighbour's. Places are in Å from the defect's middle. They and the axes are in the Cartesian frame of the primitive cell below. A small v is a vacancy.", "notes": ["In the search this charge was never the lowest, at any Fermi level in the gap, so it would be seen only out of equilibrium, as after light or irradiation."], "structure_in_HSE06": {"in_words": "One F lies between the sites, with 3 Hf at 2.24 to 2.52 Å, 7 O at 2.38 to 2.86 Å and 1 S at 2.54 Å. One S lies between the sites, with 4 O at 2.24 to 2.80 Å, 4 Hf at 2.45 to 2.64 Å and 1 F at 2.54 Å. A 3-fold site of O is empty, 1.30 Å from the F and 1.33 Å from the S. Those two atoms are 2.54 Å apart.", "atoms_as_element_x_y_z_spin": ["F -0.57 -0.68 0.91 0.02", "S 0.58 0.85 -0.76 0.52", "Hf 1.74 -1.31 0.13 0.00", "Hf -1.30 1.42 0.71 0.01", "O 0.54 0.48 -2.96 0.25", "Hf -0.84 -0.89 -2.13 0.02", "O -0.57 0.93 2.66 0.00", "Hf -1.56 -0.81 3.11 0.00", "O -2.27 0.26 -1.05 0.01", "O 0.44 2.60 1.00 0.10", "O 0.89 -1.92 -1.68 0.01", "O 0.63 -2.88 0.80 0.00", "O -2.31 -2.32 1.76 0.00", "O 3.02 0.28 -1.14 0.00", "Hf 2.18 1.77 -2.51 0.00", "O -2.85 0.25 1.57 0.00", "O -1.82 -2.38 -0.88 0.00", "O 1.04 3.39 -1.85 0.00", "O 0.15 -1.87 3.41 0.00", "O 2.34 0.23 1.51 0.02", "Hf -3.39 -1.25 0.14 0.00"]}, "spin_on_all_atoms_by_element": {"HSE06": {"F": 0.02, "Hf": 0.04, "O": 0.43, "S": 0.52}, "DD-PBE0": {"F": 0.02, "Hf": 0.04, "O": 0.43, "S": 0.52}, "r²SCAN": {"F": 0.02, "Hf": 0.04, "O": 0.45, "S": 0.5}, "PBEsol": {"F": 0.02, "Hf": 0.06, "O": 0.46, "S": 0.47}}, "isotopes": {"³³S": {"I": "3/2", "γ/2π_MHz/T": 3.272, "Q_barn": -0.0678, "natural_abundance_percent": 0.76, "tests_on_radicals": {"with s-like spin": {"all_electron_a_in_HSE06_MHz": 230, "VASP's_error_percent": {"HSE06": 1, "r²SCAN": -3, "PBEsol": 3}}, "with pure p spin": {"all_electron_a_in_HSE06_MHz": 34.3, "VASP's_error_percent": {"HSE06": -1, "r²SCAN": -18, "PBEsol": 18}}, "VASP's_error_in_b_in_HSE06_percent": 0}}, "¹⁹F": {"I": "1/2", "γ/2π_MHz/T": 40.078, "natural_abundance_percent": 100.0, "tests_on_radicals": {"with s-like spin": {"all_electron_a_in_HSE06_MHz": 999, "VASP's_error_percent": {"HSE06": -1, "r²SCAN": 7, "PBEsol": 0}}, "with pure p spin": {"all_electron_a_in_HSE06_MHz": 153, "VASP's_error_percent": {"HSE06": 32, "r²SCAN": 205, "PBEsol": 59}}, "VASP's_error_in_b_in_HSE06_percent": 1}}, "¹⁷O": {"I": "5/2", "γ/2π_MHz/T": -5.774, "Q_barn": -0.0256, "natural_abundance_percent": 0.038, "tests_on_radicals": {"with s-like spin": {"all_electron_a_in_HSE06_MHz": -275, "VASP's_error_percent": {"HSE06": 3, "r²SCAN": 15, "PBEsol": 6}}, "with pure p spin": {"all_electron_a_in_HSE06_MHz": -58.8, "VASP's_error_percent": {"HSE06": 5, "r²SCAN": 69, "PBEsol": 19}}, "VASP's_error_in_b_in_HSE06_percent": 2}}, "¹⁷⁷Hf": {"I": "7/2", "γ/2π_MHz/T": 1.728, "Q_barn": 3.37, "natural_abundance_percent": 18.6, "tests_on_radicals": {"with pure d spin": "none", "with s-like spin": {"all_electron_a_in_HSE06_MHz": 511, "VASP's_error_percent": {"HSE06": 10, "r²SCAN": 10, "PBEsol": 12}}, "VASP's_error_in_b_in_HSE06_percent": -7}}}, "about_the_shells": "No symmetry was imposed on the runs. The approximate point group has those of the crystal's operations that keep the nearby atoms within 0.07 Å (0.2 Å in a flexible network, if its bonds match), and the main spins and their couplings within 15%, in HSE06 or on a mesh if one was run. Spins and tensors are averaged over it, since the supercell and its k-point often have less symmetry than the defect. Where they split like nuclei by more than that, the group found is too low. A shell is the nuclei of one element that lie about as far from the defect's middle and whose principal values match within about 5% of the largest, by symmetry or by chance. Its values are their mean, and its place, neighbours and axis are those of one of them. Only the defect's own atoms, those with the most spin and the most strongly coupled are given, and none that lies nearly as close to the defect's image in the next cell. The values are for one frozen structure, whose spin can be gathered on fewer atoms than ESR finds. A real centre that hops or tunnels between like distortions shows their average, and one on another of the host's sites may differ.", "approximate_point_group": "C1", "shells": [{"nucleus": "³³S", "count": 1, "role": "the defect's own and the one with the most spin in HSE06", "place_Å": "0.58 0.85 -0.76", "neighbours": "3 O at 2.24 to 2.53 Å, 4 Hf at 2.45 to 2.64 Å and 1 F at 2.54 Å", "spin_on_each_atom": {"HSE06": 0.519, "DD-PBE0": 0.515, "r²SCAN": 0.5, "PBEsol": 0.467}, "spin_in_its_sphere_in_HSE06": {"s": 0.013, "p": 0.359, "d": 0.005}, "isotropic_a_MHz": {"HSE06": 25.8, "DD-PBE0": 23.1, "r²SCAN": 48.6, "PBEsol": 24.4}, "axial_b_MHz": {"HSE06": 59.1, "DD-PBE0": 58.6, "r²SCAN": 56.3, "PBEsol": 52.8}, "principal_values_in_HSE06_MHz": [144, -33.6, -33.0], "axis_of_b_in_HSE06": "0.15 0.23 0.96", "quadrupole_coupling_eQVzz/h_MHz": {"HSE06": -29.8, "DD-PBE0": -29.6, "r²SCAN": -27.9, "PBEsol": -26.4}, "η_in_HSE06": 0.1}, {"nucleus": "¹⁹F", "count": 1, "role": "the defect's own", "place_Å": "-0.57 -0.68 0.91", "from_the_nearest_atom_with_the_most_spin_Å": 2.54, "neighbours": "3 Hf at 2.24 to 2.52 Å, 4 O at 2.38 to 2.55 Å and 1 S at 2.54 Å", "spin_on_each_atom": {"HSE06": 0.017, "DD-PBE0": 0.017, "r²SCAN": 0.017, "PBEsol": 0.019}, "spin_in_its_sphere_in_HSE06": {"p": 0.01}, "isotropic_a_MHz": {"HSE06": 25.9, "DD-PBE0": 25.3, "r²SCAN": 28.5, "PBEsol": 19.8}, "core's_part_of_a_in_HSE06_MHz": -14.7, "axial_b_MHz": {"HSE06": 23.9, "DD-PBE0": 24.2, "r²SCAN": 26.1, "PBEsol": 26.4}, "principal_values_in_HSE06_MHz": [73.8, 2.68, 1.18], "axis_of_b_in_HSE06": "0.64 0.77 -0.06"}, {"nucleus": "¹⁷O", "count": 1, "place_Å": "0.54 0.48 -2.96", "from_the_nearest_atom_with_the_most_spin_Å": 2.24, "neighbours": "3 Hf at 2.11 to 2.14 Å and 1 S at 2.24 Å", "spin_on_each_atom": {"HSE06": 0.252, "DD-PBE0": 0.251, "r²SCAN": 0.25, "PBEsol": 0.236}, "spin_in_its_sphere_in_HSE06": {"s": 0.012, "p": 0.218}, "isotropic_a_MHz": {"HSE06": -91.0, "DD-PBE0": -88.3, "r²SCAN": -98.8, "PBEsol": -68.9}, "core's_part_of_a_in_HSE06_MHz": 36.1, "axial_b_MHz": {"HSE06": -42.5, "DD-PBE0": -42.2, "r²SCAN": -41.9, "PBEsol": -37.9}, "principal_values_in_HSE06_MHz": [-176, -48.8, -48.2], "axis_of_b_in_HSE06": "-0.11 0.22 0.97", "quadrupole_coupling_eQVzz/h_MHz": {"HSE06": -2.9, "DD-PBE0": -2.88, "r²SCAN": -2.83, "PBEsol": -2.63}, "η_in_HSE06": 0.82}, {"nucleus": "¹⁷O", "count": 1, "place_Å": "0.44 2.60 1.00", "from_the_nearest_atom_with_the_most_spin_Å": 2.48, "neighbours": "3 Hf at 2.06 to 2.12 Å", "spin_on_each_atom": {"HSE06": 0.103, "DD-PBE0": 0.103, "r²SCAN": 0.11, "PBEsol": 0.116}, "spin_in_its_sphere_in_HSE06": {"s": 0.004, "p": 0.085}, "isotropic_a_MHz": {"HSE06": -31.8, "DD-PBE0": -30.9, "r²SCAN": -35.9, "PBEsol": -24.7}, "core's_part_of_a_in_HSE06_MHz": 14.2, "axial_b_MHz": {"HSE06": -17.0, "DD-PBE0": -17.1, "r²SCAN": -18.1, "PBEsol": -17.9}, "principal_values_in_HSE06_MHz": [-65.9, -15.0, -14.6], "axis_of_b_in_HSE06": "-0.25 0.80 0.55", "quadrupole_coupling_eQVzz/h_MHz": {"HSE06": -1.29, "DD-PBE0": -1.27, "r²SCAN": -1.23, "PBEsol": -1.21}, "η_in_HSE06": 0.22}, {"nucleus": "¹⁷⁷Hf", "count": 1, "place_Å": "-1.30 1.42 0.71", "from_the_nearest_atom_with_the_most_spin_Å": 2.45, "neighbours": "6 O at 2.12 to 2.31 Å, 1 F at 2.24 Å and 1 S at 2.45 Å", "spin_on_each_atom": {"HSE06": 0.015, "DD-PBE0": 0.015, "r²SCAN": 0.015, "PBEsol": 0.018}, "spin_in_its_sphere_in_HSE06": {"p": 0.001, "d": 0.009}, "isotropic_a_MHz": {"HSE06": 16.3, "DD-PBE0": 16.5, "r²SCAN": 13.8, "PBEsol": 17.0}, "axial_b_MHz": {"HSE06": 2.33, "DD-PBE0": 2.36, "r²SCAN": 2.18, "PBEsol": 2.37}, "principal_values_in_HSE06_MHz": [21.0, 14.4, 13.6], "axis_of_b_in_HSE06": "0.77 -0.43 -0.47"}, {"nucleus": "¹⁷⁷Hf", "count": 1, "place_Å": "-0.32 1.34 -4.70", "from_the_nearest_atom_with_the_most_spin_Å": 4.08, "neighbours": "7 O at 2.04 to 2.24 Å", "spin_on_each_atom": {"HSE06": 0.007, "DD-PBE0": 0.007, "r²SCAN": 0.007, "PBEsol": 0.009}, "spin_in_its_sphere_in_HSE06": {"p": 0.001, "d": 0.006}, "isotropic_a_MHz": {"HSE06": 12.2, "DD-PBE0": 12.5, "r²SCAN": 12.1, "PBEsol": 12.9}, "axial_b_MHz": {"HSE06": 2.13, "DD-PBE0": 2.15, "r²SCAN": 2.08, "PBEsol": 2.22}, "principal_values_in_HSE06_MHz": [16.4, 10.1, 9.9], "axis_of_b_in_HSE06": "0.45 -0.51 0.73"}, {"nucleus": "¹⁷O", "count": 1, "place_Å": "2.34 0.23 1.51", "from_the_nearest_atom_with_the_most_spin_Å": 2.94, "neighbours": "4 Hf at 2.16 to 2.31 Å", "spin_on_each_atom": {"HSE06": 0.021, "DD-PBE0": 0.021, "r²SCAN": 0.022, "PBEsol": 0.024}, "spin_in_its_sphere_in_HSE06": {"s": 0.001, "p": 0.014}, "isotropic_a_MHz": {"HSE06": -9.99, "DD-PBE0": -9.85, "r²SCAN": -11.0, "PBEsol": -9.04}, "core's_part_of_a_in_HSE06_MHz": 2.27, "axial_b_MHz": {"HSE06": -3.05, "DD-PBE0": -3.07, "r²SCAN": -3.28, "PBEsol": -3.25}, "principal_values_in_HSE06_MHz": [-16.1, -6.98, -6.9], "axis_of_b_in_HSE06": "0.69 -0.19 0.70", "quadrupole_coupling_eQVzz/h_MHz": {"HSE06": 0.7, "DD-PBE0": 0.7, "r²SCAN": 0.7, "PBEsol": 0.67}, "η_in_HSE06": 0.93}, {"nucleus": "¹⁷⁷Hf", "count": 1, "place_Å": "2.18 1.77 -2.51", "from_the_nearest_atom_with_the_most_spin_Å": 2.55, "neighbours": "7 O at 2.10 to 2.25 Å and 1 S at 2.55 Å", "spin_on_each_atom": {"HSE06": -0.002, "DD-PBE0": -0.002, "r²SCAN": -0.002, "PBEsol": 0.0}, "spin_in_its_sphere_in_HSE06": {"d": -0.002}, "isotropic_a_MHz": {"HSE06": -11.4, "DD-PBE0": -11.1, "r²SCAN": -11.2, "PBEsol": -9.49}, "axial_b_MHz": {"HSE06": 0.58, "DD-PBE0": 0.58, "r²SCAN": 0.57, "PBEsol": 0.57}, "principal_values_in_HSE06_MHz": [-12.4, -11.5, -10.2], "axis_of_b_in_HSE06": "0.01 -0.24 0.97"}], "agreement_between_methods": {"about": "Each is against HSE06. The overlap is 1 − Σ|s − s′|/Σ(|s| + |s′|) over all atoms, and is 1 where their spins are the same. The counts and the mean are over the shells above that have a principal value of 5 MHz or more in HSE06, and the mean is of the changes' sizes, in the principal value whose axis lies nearest to that of HSE06's largest. DD-PBE0 has nearly HSE06's share of exact exchange in this host, so their agreement is little test.", "DD-PBE0": {"overlap_of_the_atoms'_spins": 0.99, "shells_with_the_same_sign_of_a": "8 of 8", "same_strongest_shell": true, "mean_change_in_the_largest_principal_value_percent": 1}, "r²SCAN": {"overlap_of_the_atoms'_spins": 0.98, "shells_with_the_same_sign_of_a": "8 of 8", "same_strongest_shell": true, "mean_change_in_the_largest_principal_value_percent": 8}, "PBEsol": {"overlap_of_the_atoms'_spins": 0.93, "shells_with_the_same_sign_of_a": "8 of 8", "same_strongest_shell": true, "mean_change_in_the_largest_principal_value_percent": 8}}, "host_crystal": {"space_group": "P2_1/c", "primitive_cell_Å": ["5.1136 0.0000 -0.0068", "0.0000 5.1816 0.0000", "-0.8647 0.0000 5.2237"], "supercell_matrix": [[-1, 2, -1], [1, 2, 1], [2, -1, -1]], "nearest_image_Å": 12.4}, "run_times": ["a rough start in PBEsol or PBEsol+U, an HSE06 relaxation, and the couplings in HSE06 and then in the three other methods, in VASP (145 atoms): 4,780 s on 16 vCPUs (Intel Xeon)."]}